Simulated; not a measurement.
{"formula": "CaP", "space_group": "P-62m", "property": "Bader charges", "method": {"name": "r²SCAN, with Bader's analysis of the density", "program": "our DFT code", "known_error": "In our tests on over 100 crystals, our DFT code's and VASP's mean charges of an element differed by 0.01 e in the median, and by about 0.3 e at most, in perchlorates, where our DFT code's match a calculation with all the electrons."}, "notes": ["A Bader charge is not an oxidation state: in a salt it's usually smaller, and in an alloy it also counts how the atoms share the space.", "Our own script averages the atoms' charges, and gives any maximum of the density on a bond between two like atoms of a non-metal or metalloid to those atoms."], "structure": {"cell": {"a": 7.636, "c": 5.725}, "sites": [["Ca", "3f", 0.3083, 0, 0], ["Ca", "3g", 0.6428, 0, 0.5], ["P", "2e", 0, 0, 0.3042], ["P", "4h", "1/3", "2/3", 0.2008]], "relaxed_in": "r²SCAN", "starting_structure": "a calculated one from the Materials Project"}, "values": {"mean_charges_e": {"Ca": 1.42, "P": -1.42}, "mean_basin_volumes_Å3": {"Ca": 14.4, "P": 33.8}}, "ground_state": {"method": "r²SCAN", "program": "our DFT code", "energy_above_hull_meV_per_atom": 0, "magnetic_order": "none"}, "notes_on_the_results": {"notes": ["The remaining notes are on the crystal's structure and ground state.", "At its size, the gap in r²SCAN is typically 20 to 40% too narrow, by our tests, and can be under half the real one."]}, "run_times": {"this_property": ["Our DFT code, r²SCAN single point with Bader charges (12 atoms, 175 k-points): 13 s on 4 vCPUs (AMD EPYC)."]}}